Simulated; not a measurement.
{"formula": "Y8P3NSe4", "space_group": "R-3m", "property": "Bader charges", "method": {"name": "r²SCAN, with Bader's analysis of the density", "program": "our DFT code", "known_error": "In our tests on over 100 crystals, our DFT code's and VASP's mean charges of an element differed by 0.01 e in the median, and by about 0.3 e at most, in perchlorates, where our DFT code's match a calculation with all the electrons."}, "notes": ["Sites are numbered by element in the order of the structure's list, and are given only where an element's atoms differ by 0.05 e or more.", "A Bader charge is not an oxidation state: in a salt it's usually smaller, and in an alloy it also counts how the atoms share the space.", "Our own script averages the atoms' charges, and gives any maximum of the density on a bond between two like atoms of a non-metal or metalloid to those atoms.", "Electrons between the atoms, as in an electride, count as an atom's unless the density has a maximum there."], "structure": {"cell": {"a": 7.895, "c": 19.884}, "sites": [["Y", "6c", 0, 0, 0.243], ["Y", "18h", 0.157, 0.843, 0.5721], ["P", "9d", 0.5, 0, 0.5], ["N", "3b", 0, 0, 0.5], ["Se", "3a", 0, 0, 0], ["Se", "9e", 0.5, 0, 0]], "relaxed_in": "r²SCAN", "starting_structure": "a calculated one from the Alexandria database"}, "values": {"mean_charges_e": {"Y": 1.78, "P": -2.07, "N": -2.07, "Se": -1.5}, "charges_of_unlike_sites_e": {"Se1": -1.45, "Se2": -1.52}, "mean_basin_volumes_Å3": {"Y": 15.3, "P": 29.6, "N": 20.0, "Se": 31.5}}, "ground_state": {"method": "r²SCAN", "program": "our DFT code", "energy_above_hull_meV_per_atom": 58, "magnetic_order": "none"}, "run_times": {"this_property": ["Our DFT code, r²SCAN single point with Bader charges (16 atoms, 700 k-points): 26 s on 16 vCPUs (AMD EPYC)."]}}